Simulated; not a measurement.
{"formula": "UO2(SeO3)", "space_group": "P2_1/m", "property": "orbital make-up of the electronic states", "method": {"name": "r²SCAN+rVV10, with Löwdin's projections of the states", "program": "our DFT code", "known_error": "In our tests on 61 crystals, our DFT code and VASP agreed within 0.05 eV on a centre and 1 point on a share nine times in ten, but another choice of orbitals often changes a share by 10 to 60% of itself, and typically moves a centre by 0.1 eV, or by 0.3 for an early metal's d and 0.7 for a metal's p."}, "notes": ["Our DFT code projects the states on free atoms' orbitals, made orthogonal by Löwdin's method, and our own script averages over energy, so counts and shares are approximate.", "A shell's centre is the mean energy of the middle 80% of its filled states, over all its element's atoms, and its marks are the means around their 10% and 90% points. Its count includes its share of the bonds, so a formally empty shell has one too.", "What a shell has below the lowest energy that is counted, as in the 2s bands of N, O and F, is left out, so its count can be short.", "Energies are from the valence-band top, and states are counted down to −12 eV. A shell may have gaps between its marks, so its centre is a mean and needn't be a level. Weight in a distant band can pull a mark far out, and the centre too.", "In reality the 5f states of U are much changed by spin–orbit coupling and by correlation, which are left out, so their figures are only a rough guide.", "The shares of the highest filled and the lowest empty state are means over any states that are degenerate with them. Those within 0.3 eV can differ, since a flatter band nearby can outweigh that state.", "The rest of the states lies in shells that aren't named, such as most elements' outer s, or in no orbital, as between the atoms. Most metals' empty p shells aren't projected on, so their neighbours' counts and shares take in part of that weight.", "The d shell of U is wide enough to take in part of the neighbours' states, so its weight in the filled states can be too high.", "These states are calculated without spin–orbit coupling, which would split Se 4p.", "The remaining notes are on the crystal's structure and ground state.", "Where empty 5f levels set the gap, that in r²SCAN+rVV10 can be far narrower than a hybrid functional's, and we haven't tested it against measurement.", "With spin–orbit coupling a gap in r²SCAN+rVV10 is usually too narrow, so it needn't be nearer the real one than the gap without."], "values": {"filled_shells": {"U 6d": {"electrons_per_atom": 1.7, "centre_eV": -3.3, "lower_mark_eV": -5.7, "upper_mark_eV": -1.8}, "U 5f": {"electrons_per_atom": 2.6, "centre_eV": -1.74, "lower_mark_eV": -3.7, "upper_mark_eV": -0.4}, "Se 4p": {"electrons_per_atom": 2.0, "centre_eV": -4.66, "lower_mark_eV": -6.6, "upper_mark_eV": -1.2}, "O 2p": {"electrons_per_atom": 4.6, "centre_eV": -2.49, "lower_mark_eV": -5.7, "upper_mark_eV": -0.7}}, "shares_within_0.3_eV_of_the_valence_band_top_percent": {"O 2p": 63, "U 5f": 19, "Se 4p": 5, "U 6d": 1, "the rest": 11}, "shares_within_0.3_eV_of_the_conduction_band_bottom_percent": {"U 5f": 97, "O 2p": 2, "Se 4p": 1, "the rest": 1}, "shares_of_the_highest_filled_state_percent": {"O 2p": 57, "U 5f": 22, "Se 4p": 7, "the rest": 14}, "shares_of_the_lowest_empty_state_percent": {"U 5f": 95, "Se 4p": 3, "O 2p": 1, "the rest": 1}}, "structure": {"cell": {"a": 4.231, "b": 9.284, "c": 5.282, "beta": 93.17}, "sites": [["U", "2a", 0, 0, 0], ["Se", "2e", 0.3944, 0.25, 0.6739], ["O", "2e", 0.0191, 0.25, 0.782], ["O", "4f", 0.0159, 0.0961, 0.29], ["O", "4f", 0.4991, 0.6041, 0.1406]], "relaxed_in": "r²SCAN+rVV10", "starting_structure": "a measured one from the Crystallography Open Database"}, "ground_state": {"method": "r²SCAN+rVV10", "program": "our DFT code", "energy_above_hull_meV_per_atom": 0, "magnetic_order": "none"}, "run_times": {"this_property": ["Our DFT code, r²SCAN+rVV10 single point with density of states (14 atoms, 90 k-points, 858-point k-mesh for the density of states): 28 s on 16 vCPUs (AMD EPYC)."]}}